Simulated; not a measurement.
{"material": "amorphous Hf₅₀La₃₉Si₁₁ oxynitride with 47% N", "nominal_atomic_percent": {"Hf": 20.31, "La": 15.84, "N": 27.91, "O": 31.47, "Si": 4.47}, "how_its_cells_were_made": "The learned potential PET-MAD-S 1.6 cooled 6 melts of about 100 atoms (starting temperature 4400 to 4500 K) at 96 to 99 K/ps, with its pressure corrected to DFT's, to 45% of their starting temperature, and then to 300 K in a few ps. VASP, in r²SCAN+rVV10 without spin, then relaxed each glass's atoms and volume at 0 K. Springs kept the hot anions from pairing. So fast a quench leaves more disorder than a real glass has, and the composition may really crystallise or unmix.", "cell": "Number 2 of 6. One cell's values scatter about the glass's.", "atoms_in_the_cell": {"Hf": 20, "La": 16, "N": 28, "O": 32, "Si": 5}, "structure": {"method": "A learned potential's quench, last relaxed in r²SCAN+rVV10 by our DFT code.", "cubic_cell_side_angstrom": 11.397, "positions_angstrom": {"Hf": [[10.88, 1.29, 2.23], [1.57, 2.58, 4.38], [8.79, 3.6, 0.92], [6.37, 10.08, 4.18], [2.3, 6.81, 0.49], [0.81, 11.05, 8.59], [1.68, 11.02, 5.36], [7.03, 1.59, 2.71], [8.97, 4.07, 8.97], [0.95, 8.14, 6.09], [2.49, 2.24, 7.52], [9.57, 6.84, 1.16], [3.48, 5.06, 9.56], [5.82, 1.99, 11.25], [1.83, 5.31, 6.79], [4.55, 2.06, 4.7], [2.51, 8.47, 8.72], [4.69, 6.36, 6.04], [8.99, 9.79, 7.35], [7.47, 6.72, 7.28]], "La": [[4.28, 4.4, 2.0], [6.04, 3.33, 7.77], [7.93, 10.03, 1.12], [6.68, 5.75, 10.91], [4.69, 8.96, 11.24], [9.13, 1.01, 9.91], [10.91, 7.01, 9.45], [0.48, 6.0, 3.22], [5.24, 10.24, 7.18], [3.45, 0.24, 2.01], [3.29, 8.29, 3.43], [0.38, 9.64, 0.46], [1.02, 2.55, 10.73], [7.51, 5.13, 3.89], [10.13, 9.73, 4.0], [10.35, 2.17, 6.63]], "N": [[4.89, 2.13, 1.67], [8.75, 7.98, 8.38], [2.49, 1.0, 9.29], [2.65, 8.83, 1.14], [9.69, 4.13, 5.03], [8.97, 2.46, 2.85], [3.89, 5.12, 7.4], [2.84, 0.88, 4.25], [1.24, 3.43, 6.15], [1.19, 9.23, 4.33], [7.56, 9.91, 5.93], [4.32, 1.89, 6.66], [9.68, 5.01, 2.33], [1.11, 0.88, 6.88], [0.89, 9.18, 9.58], [9.4, 8.52, 11.11], [0.24, 3.25, 3.04], [7.67, 7.09, 1.96], [3.5, 7.05, 10.1], [5.77, 9.13, 2.39], [7.31, 5.32, 8.66], [7.35, 0.96, 0.72], [8.31, 2.56, 7.84], [4.1, 10.03, 9.16], [2.15, 9.68, 7.03], [0.16, 6.23, 5.54], [1.36, 6.93, 7.95], [0.31, 6.84, 0.38]], "O": [[10.55, 9.06, 6.31], [4.62, 9.58, 5.06], [1.3, 0.95, 1.4], [1.97, 3.91, 8.77], [5.32, 1.23, 9.28], [5.47, 6.68, 3.74], [6.82, 8.19, 10.46], [2.76, 6.75, 5.4], [8.03, 10.26, 9.33], [6.88, 4.09, 1.47], [2.67, 4.67, 0.05], [7.9, 11.07, 3.21], [4.4, 0.2, 11.27], [7.78, 3.11, 10.51], [10.17, 10.85, 1.81], [6.24, 3.05, 4.08], [10.43, 7.93, 2.64], [2.6, 6.19, 2.42], [5.08, 3.97, 10.21], [5.64, 7.68, 7.15], [10.16, 11.36, 7.88], [6.36, 5.28, 6.01], [8.77, 6.52, 5.7], [11.38, 0.63, 4.27], [5.09, 6.74, 1.17], [10.67, 2.87, 9.2], [10.1, 5.16, 7.57], [5.59, 0.49, 3.87], [9.15, 5.31, 11.01], [10.29, 2.28, 0.48], [3.3, 3.58, 4.02], [11.34, 0.28, 10.31]], "Si": [[8.26, 8.69, 9.85], [6.07, 7.43, 2.33], [3.98, 0.27, 9.66], [10.03, 3.7, 3.43], [10.08, 5.52, 5.95]]}}, "density": {"method": "The volume that VASP's r²SCAN+rVV10 gave after the learned potential's quench.", "known_error": "It was 4% from the measured density (root mean square) in 45 oxide glasses and dense films.", "g_per_cm3": 7.67}, "thermal_conductivity": {"method": "Calculated by the harmonic theory of Allen and Feldman, in r²SCAN+rVV10 without spin, by our plane-wave PAW DFT code. That relaxed the cell's atoms again at its volume, to 0.003 eV/Å, and found its force constants by perturbation theory, at 500 eV and Γ. They were interpolated to 4×4×4 wavevectors, with the long-ranged forces of the Born charges. A mode's diffusivity sums its couplings to the others by the heat flux, and we gave that sum's delta function a Gaussian's standard deviation of 1 meV, which is four spacings of the lower half of the modes. The modes have Bose–Einstein statistics, and the structure is frozen at every temperature. Anharmonicity, the long free paths of sound waves, any electrons' heat and a film's interfaces are left out.", "known_error": "It usually reads low, and it failed its check on films. For about 55 bulk oxide glasses at room temperature, it gave a median 0.8 of the measured value, and 0.65 to 1.1 for eight in ten. About a quarter of those were measured as diffusivities, which we multiplied by our own heat capacities. For 19 oxide and nitride films the median was 0.8 too, but that range was 0.5 to 1.6, and it predicted the changes between one laboratory's films no better than assuming none. In–Zn and In–Ga–Zn oxides read 0.45 to 0.75, and no oxide of Hf or Zr could be checked. Other temperatures are nearly unchecked, and the cold values can be much lower still, as Si₃N₄'s was at 100 K.", "at_300_k_w_per_m_k": 0.693, "along_x_y_and_z_at_300_k_w_per_m_k": [0.684, 0.66, 0.736], "by_temperature_w_per_m_k": {"100 K": 0.375, "150 K": 0.497, "200 K": 0.586, "250 K": 0.649, "300 K": 0.693, "400 K": 0.748, "500 K": 0.778, "600 K": 0.797}}, "dielectric_response": {"method": "Perturbation theory in r²SCAN+rVV10 by our DFT code, on a shifted 2×2×2 mesh, with the ions' part from the harmonic modes at Γ. One soft mode can dominate that part in a cell.", "known_error": "These weren't themselves checked against measurements. In 356 oxide cells both constants were a median 2% above those of a method in VASP, whose static constant erred by about 25% against measured oxides. That one was 1.6 to 1.8 times too high for five of nine films with much La or Zr, and only 0.4 to 0.6 of the four highest measured constants, those of Nb₂O₅, SrTa₂O₆, LaLuO₃ and a bismuth borate.", "electronic_dielectric_constant": 5.34, "static_dielectric_constant": 24.8, "mean_born_charges_e": {"Hf": 4.51, "La": 4.19, "N": -3.2, "O": -2.61, "Si": 3.21}}, "run_times": ["r²SCAN+rVV10 relaxation, perturbation theory with a field and Allen–Feldman sums in our DFT code (101 atoms): 983 s on 16 vCPUs (AMD EPYC)."]}